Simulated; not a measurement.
{"formula": "Ti3VAl2", "space_group": "Cmmm", "property": "electric field gradients and quadrupole couplings", "method": {"name": "r²SCAN", "program": "dft", "known_error": "In our tests on 74 crystals, none a known magnet or with a U, 83 quadrupole couplings lay typically 10% from the measured ones, but small ones can be far off, and in four salts with nearly degenerate d orbitals Fe's Mössbauer splittings were mostly 1.6 to 3 times too large."}, "notes": ["The gradients are for atoms at rest. Vzz is the tensor's principal value of largest size. A coupling is the size of eQVzz/h, for the isotope's tabulated quadrupole moment Q (Stone, IAEA, INDC(NDS)-0833, 2021). A site's number counts its element's sites in the structure's order.", "The gradients are those of the magnetic state, whose order, uneven filling of the orbitals or slight distortion can give a site a gradient or an asymmetry that the structure's symmetry forbids. Where it makes a site's atoms differ, the largest is given. An NQR line leaves out the hyperfine field of that order, which would split it.", "The remaining notes are on the crystal's structure and ground state.", "r²SCAN can give a metal moments that are too large, or that the real one lacks, and can choose the wrong order."], "caution": "Some of these results are doubtful; see the notes after them.", "structure": {"cell": {"a": 4.508, "b": 13.52, "c": 6.236}, "sites": [["Ti", "4k", 0, 0, 0.2447], ["Ti", "8n", 0, 0.3291, 0.2388], ["V", "4i", 0, 0.163, 0], ["Al", "2b", 0.5, 0, 0], ["Al", "2c", 0.5, 0, 0.5], ["Al", "4j", 0, 0.164, 0.5]], "relaxed_in": "r²SCAN", "starting_structure": "a calculated one from the Alexandria database"}, "values": {"sites": {"Ti1": {"Vzz_1e21_V_per_m2": 2.29, "asymmetry": 0.12, "isotope": "49Ti", "quadrupole_coupling_size_MHz": 13.7, "highest_NQR_line_MHz": 2.93}, "Ti2": {"Vzz_1e21_V_per_m2": -1.15, "asymmetry": 0.9, "isotope": "49Ti", "quadrupole_coupling_size_MHz": 6.88, "highest_NQR_line_MHz": 1.35}, "V": {"Vzz_1e21_V_per_m2": 1.55, "asymmetry": 0.18, "isotope": "51V", "quadrupole_coupling_size_MHz": 1.95, "highest_NQR_line_MHz": 0.416}, "Al1": {"Vzz_1e21_V_per_m2": 1.52, "asymmetry": 0.06, "Vzz_axis": "along c", "isotope": "27Al", "quadrupole_coupling_size_MHz": 5.4, "highest_NQR_line_MHz": 1.62}, "Al2": {"Vzz_1e21_V_per_m2": -0.52, "asymmetry": 0.77, "Vzz_axis": "along a", "isotope": "27Al", "quadrupole_coupling_size_MHz": 1.83, "highest_NQR_line_MHz": 0.503}, "Al3": {"Vzz_1e21_V_per_m2": -1.33, "asymmetry": 0.35, "Vzz_axis": "along c", "isotope": "27Al", "quadrupole_coupling_size_MHz": 4.73, "highest_NQR_line_MHz": 1.39}}}, "ground_state": {"method": "r²SCAN", "program": "dft", "energy_above_hull_meV_per_atom": 25, "magnetic_order": "ferromagnetic"}, "notes_on_the_results": {"notes": ["By Löwdin's projections, Al1's p orbital along the axis of Vzz holds 0.80 electrons, and the two across it 0.96 each on average; Al2's p orbital along the axis of Vzz holds 0.88 electrons, and the two across it 0.85 each on average; Al3's p orbital along the axis of Vzz holds 0.98 electrons, and the two across it 0.84 each on average. These counts move charge from anions to cations, so they compare only between sites with like neighbours, and to about 0.03 electron. In our tests an imbalance of under 0.2 electron followed the gradient poorly.", "At Ti1, Ti2 and V, a coarser mesh of k-points may change the gradient by up to a quarter, or by 0.04 × 10²¹ V/m² where it is small.", "Where the asymmetry is near 1, Vzz's sign and axis say little.", "The remaining notes are on the crystal's structure and ground state.", "Another structure of this formula, one built by analogy with a form of Ti₃NbAl₂, in space group P-3m1, lies 24 meV per atom below the crystal."]}, "run_times": {"this_property": ["r²SCAN single point with electric field gradients, 2 runs (12 atoms, spin-polarised): 48 s (480 k-points) and 78 s (960 k-points) on 16 vCPUs (AMD EPYC).", "r²SCAN single point (12 atoms, 640 k-points, spin-polarised): 65 s on 16 vCPUs (AMD EPYC).", "Together these used 51 vCPU-minutes."]}}